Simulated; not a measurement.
{"formula": "Fr2La6N2Te7", "space_group": "C2/m", "property": "electric field gradients and quadrupole couplings", "method": {"name": "r²SCAN+rVV10", "program": "dft", "known_error": "In our tests on 74 crystals, 83 quadrupole couplings of various elements lay typically 10% from the measured ones, and within 25% four times in five, though small ones can be far off."}, "notes": ["The gradients are for atoms at rest. Vzz is the tensor's principal value of largest size. A coupling is the size of eQVzz/h, for the isotope's tabulated quadrupole moment Q (Stone, IAEA, INDC(NDS)-0833, 2021). A site's number counts its element's sites in the structure's order.", "Spin–orbit coupling is left out, which can move the gradients at and beside Te. In our tests it moved some heavy elements' by next to nothing, and Bi's in Bi₂Se₃ by over half.", "We haven't compared a gradient at Fr with measurement, so the known error doesn't cover it.", "The remaining notes are on the crystal's structure and ground state.", "Nearly all the compounds of Fr from which the hull is built are copies of like elements' compounds, so a missing competing phase is likelier than usual.", "The gap in r²SCAN+rVV10 is typically 20 to 30% too narrow, by our tests.", "With spin–orbit coupling a gap in r²SCAN+rVV10 is usually too narrow, so it needn't be nearer the real one than the gap without."], "caution": "Some of these results are doubtful; see the notes after them.", "values": {"sites": {"Fr": {"Vzz_1e21_V_per_m2": 12.1, "asymmetry": 0.85}, "La1": {"Vzz_1e21_V_per_m2": -12.6, "asymmetry": 0.2, "isotope": "139La", "quadrupole_coupling_size_MHz": 62.7, "highest_NQR_line_MHz": 13.4}, "La2": {"Vzz_1e21_V_per_m2": -14.0, "asymmetry": 0.14, "isotope": "139La", "quadrupole_coupling_size_MHz": 70.0, "highest_NQR_line_MHz": 15.0}, "La3": {"Vzz_1e21_V_per_m2": -17.1, "asymmetry": 0.31, "isotope": "139La", "quadrupole_coupling_size_MHz": 85.3, "highest_NQR_line_MHz": 18.1}, "N": {"Vzz_1e21_V_per_m2": -1.64, "asymmetry": 0.69, "Vzz_axis": "at 31° to its shortest bond (to La)", "isotope": "14N", "quadrupole_coupling_size_MHz": 0.809, "highest_NQR_line_MHz": 0.746}, "Te1": {"Vzz_1e21_V_per_m2": -11.1, "asymmetry": 0.39}, "Te2": {"Vzz_1e21_V_per_m2": 2.21, "asymmetry": 0.43}, "Te3": {"Vzz_1e21_V_per_m2": 5.12, "asymmetry": 0.99}, "Te4": {"Vzz_1e21_V_per_m2": -6.76, "asymmetry": 0.38}}}, "structure": {"cell": {"a": 24.826, "b": 4.47, "c": 11.885, "beta": 103.89}, "sites": [["Fr", "4i", 0.0671, 0, 0.6991], ["La", "4i", 0.1621, 0, 0.3969], ["La", "4i", 0.2163, 0, 0.1332], ["La", "4i", 0.4117, 0, 0.8624], ["N", "4i", 0.1378, 0, 0.2], ["Te", "2a", 0, 0, 0], ["Te", "4i", 0.2452, 0, 0.6614], ["Te", "4i", 0.3376, 0, 0.0558], ["Te", "4i", 0.429, 0, 0.596]], "relaxed_in": "r²SCAN+rVV10", "starting_structure": "a guess, made by putting other elements into another crystal's structure, with its cell estimated from like compounds, by learned potentials and a fit to DFT's volumes"}, "ground_state": {"method": "r²SCAN+rVV10", "program": "dft", "energy_above_hull_meV_per_atom": 32, "magnetic_order": "none"}, "notes_on_the_results": {"notes": ["By Löwdin's projections, N's p orbital along the axis of Vzz holds 1.38 electrons, and the two across it 1.35 each on average. These counts move charge from anions to cations, so they compare only between sites with like neighbours, and to about 0.03 electron. In our tests an imbalance of under 0.2 electron followed the gradient poorly.", "Where the asymmetry is near 1, Vzz's sign and axis say little."]}, "run_times": {"this_property": ["r²SCAN+rVV10 single point with electric field gradients (17 atoms, 80 k-points): 36 s on 16 vCPUs (Intel Xeon).", "r²SCAN+rVV10 single point (17 atoms, 80 k-points): 56 s on 16 vCPUs (Intel Xeon).", "Together these used 25 vCPU-minutes."]}}